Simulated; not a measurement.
{"material": "ZnO with Cd on 16.7% of the cation sites, stress-free", "wanted": "its permittivity, stiffness and piezoelectric constants", "series": ["ZnO with 8 X on cation sites, in a cell of 48 formula units, stress-free: the element X changes", "ZnO with n Cd on cation sites, in a cell of 48 formula units, stress-free: the number n changes", "Wurtzites with 8 Cd on cation sites, in a cell of 48 formula units, stress-free: the host changes"], "method": "Plane-wave PAW DFT in our DFT code, at 0 K, in a neutral periodic cell of 48 formula units, Zn40Cd8O48, with a smooth cutoff centred at 570 eV (510 in HSE06). Structures were searched with the learned potential PET-MAD, and relaxed on the forces of r²SCAN+rVV10. The cations are in one fixed quasi-random arrangement. The cell's a and c are relaxed, and it keeps its hexagonal shape. Values in r²SCAN, PBEsol, LDA and HSE06 are each relaxed again in that functional, on its own lattice. Gaps are between the last filled and the first empty level on four k-points that include Γ, after a search for lower electronic states. Optical permittivities and Born charges are by perturbation theory, on k-points that our DFT code refines. The ions' harmonic response, the stiffness and the Berry phases are by finite differences on a shifted 2×2×2 k-mesh, and in HSE06 on those four points.", "definitions": "Permittivities are relative and at fixed strain, stiffnesses are at fixed field, and piezoelectric constants are the proper ones. All are those of one domain, with no part from moving walls, hopping defects or a change of phase. Axis 3 is c, from a cation to the anion that it bonds along c, and the tensors are averaged about it. d33f = e33/C33 and e31f = e31 − e33·C13/C33 are a clamped film's, kt² = e33²/(e33² + ε₀·ε33·C33), and the sound speed is the longitudinal one at open circuit. The effective polar frequency is that at which one vibration with all the Born charges' strength would give the ions' part of the permittivity. The shifts are means along axis 3, for a field or a strain along it, and linearity is tested only there. Coordinations are Hoppe's effective ones.", "known_errors": ["Mean errors of r²SCAN+rVV10 against measurements at room temperature, with marks that were set beforehand: undoped wurtzites' stiffness, 5% on 15 values (mark 10%); undoped wurtzites' piezoelectric constants, 17% on 6 values (mark 20%); undoped wurtzites' static permittivity, 8% on 5 values (mark 15%); d33 in wurtzite alloys other than AlScN, 57% on 4 values (mark 30%), which misses; their gain in d33, 37% on 6 changes with doping (mark 50%); wurtzites' optical permittivity, 12% on 11 values (mark 10%) and 37% on 5 changes with doping (mark 50%), which misses.", "For ZnO and its alloys alone, the sizes were off by these amounts: static permittivity +12 to +18% (2 values); constants e +9 to +43% (3 values); constants d +71 to +122% (2 values); stiffness −19 to +14% (5 values); optical permittivity +13 to +20% (7 values).", "Most alloys' measured values are films' or resonators', and laboratories differ by up to about half, so that error may not all be the method's. Strained films, GaN's piezoelectric constants and hosts other than AlN, GaN and ZnO weren't checked against measurements.", "Against denser k-meshes, in three alloys, the semilocal permittivities, stiffnesses and e33 moved by 0.2% at most, and the shears' e by under 2%.", "In 8 polar cells VASP, along our DFT code's patterns of shifts, differed on average by 12.6% in the ions' part of ε33, 1.2% in e33 and 0.3% in C33.", "In 12 nitride alloys, the standard deviation between two or three quasi-random arrangements was 0 to 8% in e33, 1 to 12% in d33f and 0 to 5% in ε33."], "doubts": ["Some of these results are doubtful; see the notes after them."], "phases": {"wurtzite": {"static_permittivity_33": {"r²SCAN+rVV10": 10.21, "r²SCAN": 10.32, "PBEsol": 11.97, "LDA": 11.18, "HSE06": 9.49}, "static_permittivity_11": {"r²SCAN+rVV10": 9.35, "r²SCAN": 9.41, "PBEsol": 11.22, "LDA": 10.52, "HSE06": 8.48}, "optical_permittivity_33": {"r²SCAN+rVV10": 4.84, "r²SCAN": 4.76, "PBEsol": 6.09, "LDA": 5.84, "HSE06": 3.94}, "optical_permittivity_11": {"r²SCAN+rVV10": 4.81, "r²SCAN": 4.73, "PBEsol": 6.19, "LDA": 5.91, "HSE06": 3.89}, "e33_C_per_m2": {"r²SCAN+rVV10": 1.41, "r²SCAN": 1.34, "PBEsol": 1.31, "LDA": 1.39, "HSE06": 1.21}, "e31_C_per_m2": {"r²SCAN+rVV10": -0.68, "r²SCAN": -0.65, "PBEsol": -0.65, "LDA": -0.7, "HSE06": -0.57}, "e15_C_per_m2": {"r²SCAN+rVV10": -0.54, "r²SCAN": -0.51, "PBEsol": -0.51, "LDA": -0.55, "HSE06": -0.44}, "d33_pm_per_V": {"r²SCAN+rVV10": 16.5, "r²SCAN": 15.0, "PBEsol": 14.9, "LDA": 14.9, "HSE06": 12.2}, "d31_pm_per_V": {"r²SCAN+rVV10": -8.0, "r²SCAN": -7.3, "PBEsol": -7.3, "LDA": -7.4, "HSE06": -5.8}, "d15_pm_per_V": {"r²SCAN+rVV10": -16.9, "r²SCAN": -15.2, "PBEsol": -16.0, "LDA": -16.7, "HSE06": -11.6}, "d33f_pm_per_V": {"r²SCAN+rVV10": 7.16, "r²SCAN": 6.85, "PBEsol": 6.81, "LDA": 6.54, "HSE06": 6.18}, "e31f_C_per_m2": {"r²SCAN+rVV10": -1.5, "r²SCAN": -1.4, "PBEsol": -1.38, "LDA": -1.48, "HSE06": -1.2}, "thickness_coupling_kt2_percent": {"r²SCAN+rVV10": 10.0, "r²SCAN": 9.1, "PBEsol": 7.8, "LDA": 8.4, "HSE06": 8.2}, "C33_GPa": {"r²SCAN+rVV10": 196, "r²SCAN": 195, "PBEsol": 193, "LDA": 212, "HSE06": 196}, "C11_GPa": {"r²SCAN+rVV10": 194, "r²SCAN": 193, "PBEsol": 187, "LDA": 203, "HSE06": 196}, "C12_GPa": {"r²SCAN+rVV10": 128, "r²SCAN": 123, "PBEsol": 119, "LDA": 133, "HSE06": 116}, "C13_GPa": {"r²SCAN+rVV10": 115, "r²SCAN": 110, "PBEsol": 106, "LDA": 120, "HSE06": 102}, "C44_GPa": {"r²SCAN+rVV10": 32, "r²SCAN": 34, "PBEsol": 32, "LDA": 33, "HSE06": 38}, "sound_speed_along_c_km_per_s": {"r²SCAN+rVV10": 6.03, "r²SCAN": 6.01, "PBEsol": 5.92, "LDA": 6.11, "HSE06": 6.02}, "gap_eV": {"r²SCAN+rVV10": 0.89, "r²SCAN": 0.94, "PBEsol": 0.43, "LDA": 0.49, "HSE06": 2.15}, "lattice_constants_A": {"r²SCAN+rVV10": [3.288, 5.269], "r²SCAN": [3.298, 5.286], "PBEsol": [3.289, 5.289], "LDA": [3.247, 5.227], "HSE06": [3.31, 5.299]}, "what_explains_them_in_r²SCAN+rVV10": {"c_over_a": 1.603, "mean_u": 0.3813, "least_and_most_buckling_of_a_column_A": [0.42, 0.68], "volume_per_cation_site_A3": 24.66, "density_g_per_cm3": 6.008, "by_element": {"Zn": {"coordination": 4.0, "bond_A": 1.971, "bader_charge_e": 1.29, "born_charge_11_33_e": [2.12, 2.16], "shift_against_O_pm_per_MV_per_cm": 0.32, "shift_against_O_pm_per_percent_of_strain": 1.28}, "Cd": {"coordination": 4.0, "bond_A": 2.172, "bader_charge_e": 1.21, "born_charge_11_33_e": [2.21, 2.28], "shift_against_O_pm_per_MV_per_cm": 0.42, "shift_against_O_pm_per_percent_of_strain": 2.38}, "O": {"coordination": 3.9, "bond_A": 1.99, "bader_charge_e": -1.27, "born_charge_11_33_e": [-2.14, -2.18]}}, "effective_polar_frequency_11_33_per_cm": [392, 367], "ions'_part_of_the_permittivity_33": {"linear": 5.37, "between fields of ±1 MV/cm": 5.37}, "with_the_ions_clamped": {"e33_C_per_m2": -0.67, "C33_GPa": 291}, "ions'_part_of_e33_C_per_m2": {"linear": 2.08, "between strains of ±0.5%": 2.08}}}}, "changes": {"from": "ZnO, stress-free", "the wurtzite phase's static permittivity along c": {"r²SCAN+rVV10": 0.69, "r²SCAN": 0.67, "PBEsol": 1.11, "LDA": 1.07, "HSE06": 0.45, "methods_agree_on_the_sign": "yes"}, "the wurtzite phase's e33, in C/m²": {"r²SCAN+rVV10": 0.08, "r²SCAN": 0.08, "PBEsol": 0.06, "LDA": 0.07, "HSE06": 0.05, "methods_agree_on_the_sign": "yes"}, "the wurtzite phase's d33 with its plane clamped, in pm/V": {"r²SCAN+rVV10": 1.21, "r²SCAN": 1.14, "PBEsol": 1.06, "LDA": 1.03, "HSE06": 0.88, "methods_agree_on_the_sign": "yes"}, "the wurtzite phase's thickness coupling kt², in %": {"r²SCAN+rVV10": 1.4, "r²SCAN": 1.3, "PBEsol": 0.9, "LDA": 0.9, "HSE06": 1.1, "methods_agree_on_the_sign": "yes"}, "the wurtzite phase's C33, in GPa": {"r²SCAN+rVV10": -27, "r²SCAN": -26, "PBEsol": -24, "LDA": -27, "HSE06": -23, "methods_agree_on_the_sign": "yes"}}, "r²SCAN+rVV10_structure_of_the_wurtzite_phase": {"cell_A": [[9.863, 0.0, 0.0], [0.0, 11.388, 0.0], [0.0, 0.0, 10.538]], "fractional_positions": {"Zn": "0.0012 0.0014 0.9997; 0.1639 0.2468 0.9988; 0.9992 0.1637 0.2509; 0.1610 0.4094 0.2468; 0.9951 0.0012 0.4998; 0.1599 0.2496 0.5013; 0.9980 0.1665 0.7501; 0.1593 0.4095 0.7545; 0.0035 0.5019 0.9959; 0.1615 0.7529 0.9994; 0.0026 0.6706 0.2509; 0.1628 0.9225 0.2446; 0.9978 0.5019 0.5065; 0.1572 0.7550 0.4993; 0.9974 0.6660 0.7492; 0.1590 0.9210 0.7543; 0.3299 0.0000 0.0009; 0.4986 0.2489 0.0037; 0.3296 0.1706 0.2454; 0.5039 0.4055 0.2477; 0.5041 0.2452 0.4948; 0.3292 0.1639 0.7542; 0.3289 0.4939 0.0076; 0.5001 0.7502 0.9945; 0.4991 0.9257 0.2512; 0.5065 0.7546 0.5063; 0.5019 0.9221 0.7491; 0.8346 0.2517 0.9958; 0.6696 0.1645 0.2546; 0.6734 0.9989 0.5007; 0.8346 0.2483 0.5047; 0.6693 0.1644 0.7454; 0.8381 0.4162 0.7528; 0.6668 0.5005 0.9954; 0.8395 0.7487 0.9963; 0.8393 0.9182 0.2532; 0.6718 0.4999 0.5078; 0.8364 0.7497 0.5034; 0.6737 0.6709 0.7523; 0.8379 0.9159 0.7454", "Cd": "0.3303 0.0030 0.4977; 0.5032 0.4070 0.7509; 0.3317 0.6676 0.2447; 0.3316 0.4957 0.4879; 0.3289 0.6718 0.7527; 0.6692 0.0007 0.9991; 0.8398 0.4146 0.2512; 0.6690 0.6712 0.2512", "O": "0.9982 0.0030 0.1865; 0.1612 0.2462 0.1864; 0.9968 0.1653 0.4395; 0.1447 0.4091 0.4329; 0.9985 0.0043 0.6872; 0.1648 0.2460 0.6901; 0.9988 0.1661 0.9377; 0.1656 0.4123 0.9423; 0.0155 0.5106 0.1823; 0.1536 0.7617 0.1846; 0.9977 0.6639 0.4392; 0.1494 0.9146 0.4309; 0.0015 0.5003 0.6941; 0.1482 0.7614 0.6858; 0.0028 0.6651 0.9359; 0.1655 0.9180 0.9416; 0.3312 0.0041 0.1915; 0.5030 0.2406 0.1911; 0.3298 0.1850 0.4320; 0.5205 0.4091 0.4368; 0.3292 0.9977 0.7042; 0.4973 0.2279 0.6807; 0.3327 0.1671 0.9429; 0.4974 0.4161 0.9568; 0.3334 0.4813 0.1973; 0.5008 0.7700 0.1784; 0.3331 0.6850 0.4547; 0.5144 0.9144 0.4377; 0.3179 0.4909 0.6938; 0.5147 0.7581 0.6929; 0.3296 0.6624 0.9630; 0.4860 0.9128 0.9347; 0.6713 0.9994 0.2051; 0.8335 0.2351 0.1823; 0.6722 0.1642 0.4428; 0.8348 0.4145 0.4574; 0.6712 0.9988 0.6908; 0.8339 0.2512 0.6930; 0.6653 0.1822 0.9313; 0.8362 0.4188 0.9423; 0.6557 0.4938 0.1807; 0.8487 0.7590 0.1825; 0.6689 0.6653 0.4574; 0.8349 0.9131 0.4416; 0.6805 0.5068 0.6949; 0.8365 0.7514 0.6902; 0.6691 0.6681 0.9419; 0.8489 0.9102 0.9315"}}, "notes_on_the_results": {"doubts": ["In PBEsol and LDA the wurtzite phase's gap is under 0.6 eV, where a functional's error in the gap can weigh heavily on the responses."]}, "run_times": ["one phase's search with PET-MAD, and its r²SCAN+rVV10 relaxations in our DFT code, 2 runs (96 atoms): 60 to 105 s each on 8 vCPUs (AMD EPYC).", "r²SCAN+rVV10 relaxations and responses to fields and strains, for 1 phase, in our DFT code (96 atoms): 108 s on one H200.", "the phases relaxed again in r²SCAN, in our DFT code, with steps from PET-MAD (96 atoms): 49 s on 8 vCPUs (AMD EPYC).", "r²SCAN relaxations and responses to fields and strains, for 1 phase, in our DFT code (96 atoms): 75 s on one H200.", "the phases relaxed again in PBEsol, in our DFT code, with steps from PET-MAD (96 atoms): 43 s on 8 vCPUs (AMD EPYC).", "PBEsol relaxations and responses to fields and strains, for 1 phase, in our DFT code (96 atoms): 66 s on one H200.", "the phases relaxed again in LDA, in our DFT code, with steps from PET-MAD (96 atoms): 53 s on 8 vCPUs (AMD EPYC).", "LDA relaxations and responses to fields and strains, for 1 phase, in our DFT code (96 atoms): 58 s on one H200.", "HSE06 relaxations and responses to fields and strains, for 1 phase, in our DFT code (96 atoms): 212 s on one H200."]}